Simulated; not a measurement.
{"series": "Fe between the atoms in MgO, at each charge, as a scatterer of heat", "what_changes": "the charge", "about": "These values are gathered from the members' own records, and the series may have further members that aren't given here. A pair of members is compared in the methods that have both. The methods disagree on it if two put it in opposite orders, each by more than any stated margin, and it's otherwise too close to tell if one is within that margin. Signs are counted likewise. A percentage is null where the mean size is within the margin. Agreement between methods doesn't show that they're right.", "quantities": [{"quantity": "the thermal resistivity that 1e20 defects per cm³ add at 300 K, in m K/kW", "methods_and_checks": ["Each value is from VASP's force constants in that method, our T-matrix for one defect, and phono3py's Boltzmann equation, with our own sum over the three lowest branches. HSE06 and PBEsol take part of their force constants from r²SCAN, so the three aren't independent. Scattering by free carriers is left out, and for dopants that give them the measured added resistivity is typically four times r²SCAN's. For other impurities r²SCAN's is typically off by a factor of 1.6, either way. Both missed our pass mark of 1.5. Defects nearly always lower the conductivity, so the tally of signs says little here."], "members": [{"member": "a charge of +3", "r²SCAN": 19.1, "HSE06": 20.4, "PBEsol": 20.1}, {"member": "a charge of +2", "note": "It's rough in r²SCAN, for a reason that its own record gives.", "r²SCAN": 16.6, "HSE06": 16.8, "PBEsol": 16.6}, {"member": "a charge of +1", "note": "It's rough in HSE06, for a reason that its own record gives.", "HSE06": 17.4}], "agreement": {"all methods": {"on_each_member's_sign": {"agree": 2, "disagree": 0}, "on_each_pair's_order": {"agree": 1, "disagree": 0}}, "r²SCAN against HSE06": {"on_each_member's_sign": {"agree": 2, "disagree": 0}, "on_each_pair's_order": {"agree": 1, "disagree": 0}, "mean_difference": -0.75, "mean_absolute_difference_as_percent_of_the_mean_size": 4.0, "mean_absolute_difference_in_changes_between_members_as_percent_of_their_mean_size": 30.6}, "PBEsol against HSE06": {"on_each_member's_sign": {"agree": 2, "disagree": 0}, "on_each_pair's_order": {"agree": 1, "disagree": 0}, "mean_difference": -0.25, "mean_absolute_difference_as_percent_of_the_mean_size": 1.3, "mean_absolute_difference_in_changes_between_members_as_percent_of_their_mean_size": 2.8}}}, {"quantity": "the fall in the conductivity, as a mean over directions, at 300 K with 1e20 defects per cm³, in per cent", "methods_and_checks": ["Each value is from VASP's force constants in that method, our T-matrix for one defect, and phono3py's Boltzmann equation, with our own sum over the three lowest branches. HSE06 and PBEsol take part of their force constants from r²SCAN, so the three aren't independent. Scattering by free carriers is left out, and for dopants that give them the measured added resistivity is typically four times r²SCAN's. For other impurities r²SCAN's is typically off by a factor of 1.6, either way. Both missed our pass mark of 1.5. Defects nearly always lower the conductivity, so the tally of signs says little here."], "members": [{"member": "a charge of +3", "r²SCAN": 49.0, "HSE06": 51.1, "PBEsol": 50.4}, {"member": "a charge of +2", "note": "It's rough in r²SCAN, for a reason that its own record gives.", "r²SCAN": 45.5, "HSE06": 46.3, "PBEsol": 45.6}, {"member": "a charge of +1", "note": "It's rough in HSE06, for a reason that its own record gives.", "HSE06": 47.1}], "agreement": {"margin": 1.0, "all methods": {"on_each_member's_sign": {"agree": 2, "disagree": 0}, "on_each_pair's_order": {"agree": 1, "disagree": 0}}, "r²SCAN against HSE06": {"on_each_member's_sign": {"agree": 2, "disagree": 0}, "on_each_pair's_order": {"agree": 1, "disagree": 0}, "mean_difference": -1.45, "mean_absolute_difference_as_percent_of_the_mean_size": 3.0, "mean_absolute_difference_in_changes_between_members_as_percent_of_their_mean_size": 27.1}, "PBEsol against HSE06": {"on_each_member's_sign": {"agree": 2, "disagree": 0}, "on_each_pair's_order": {"agree": 1, "disagree": 0}, "mean_difference": -0.7, "mean_absolute_difference_as_percent_of_the_mean_size": 1.4, "mean_absolute_difference_in_changes_between_members_as_percent_of_their_mean_size": 0.0}}}]}